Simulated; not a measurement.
{"formula": "CuNi2(PO4)2", "space_group": "P-1", "property": "dielectric response", "method": {"name": "r²SCAN+U (U = 2.4 eV on Ni) finite displacements for the vibrations and the Born charges, by forces and Berry phases, and HSE06 perturbation theory for the electronic permittivity, at 0 K, in its magnetic order", "program": "dft", "known_error": "In our tests of this method on magnetic insulators in which HSE06 gave a value, most of them with a U, the electronic permittivity was typically 5% from the measured one (12 crystals, whose mean errors reached 10%), and the static one typically 7% (15, many measured at room temperature, whose mean errors reached 21%)."}, "notes": ["Perturbation theory here doesn't take r²SCAN with spin, so the electronic permittivity is HSE06's, on the same structure.", "The indices and the reflectance, at normal incidence, hold well below the gap and above the vibrations, and the polarisability is by Clausius and Mossotti's relation. A single permittivity is a mean over directions, and the single index and the reflectance follow from the mean electronic permittivity. The principal indices are listed lowest first, and the birefringence is their spread.", "Tensors have x along a and y in the plane of a and b, and a Born tensor is that of the atom at its site's listed position, with a row for each direction of the field. An element's sites are numbered in the structure's order.", "The listed frequencies are harmonic, at Γ and transverse, with each degenerate set given once. Stability away from Γ wasn't calculated.", "The remaining notes are on the crystal's structure and ground state.", "r²SCAN binds monovalent Cu in oxides too weakly against divalent Cu and the metal, by about 0.1 eV for each Cu atom in our test against measurement. So it makes Cu₂O unstable against CuO and Cu, though the real one is stable.", "r²SCAN+U can choose the wrong magnetic order, or give one to a crystal that really has none."], "caution": "The crystal's structure or ground state is in some doubt; see the notes after the results.", "values": {"static_permittivity": 6.58, "electronic_permittivity": 3.21, "ionic_permittivity": 3.37, "refractive_index": 1.79, "principal_refractive_indices": [1.736, 1.801, 1.835], "birefringence": 0.099, "reflectance_below_the_gap": 0.08, "electronic_polarisability_Å3_per_formula_unit": 14.4, "static_permittivity_tensor": [[6.77, -0.15, 0.23], [-0.15, 6.79, 0.5], [0.23, 0.5, 6.17]], "electronic_permittivity_tensor": [[3.3, -0.03, 0.1], [-0.03, 3.26, -0.08], [0.1, -0.08, 3.07]], "born_charges_e": [{"site": "Cu", "mean": 1.93, "tensor": [[2.41, 0.01, 0.29], [0.03, 2.07, -0.39], [0.15, -0.48, 1.33]]}, {"site": "Ni", "mean": 2.28, "tensor": [[2.06, -0.03, 0.16], [-0.14, 2.39, 0.05], [0.21, 0.04, 2.38]]}, {"site": "P", "mean": 3.65, "tensor": [[3.93, -0.04, -0.38], [-0.08, 3.51, -0.02], [0.08, 0.4, 3.5]]}, {"site": "O1", "mean": -1.66, "tensor": [[-1.85, 0.43, -0.08], [0.49, -1.93, 0.27], [-0.14, 0.2, -1.21]]}, {"site": "O2", "mean": -1.68, "tensor": [[-1.73, -0.37, 0.64], [-0.3, -1.27, 0.01], [0.36, 0.05, -2.05]]}, {"site": "O3", "mean": -1.71, "tensor": [[-2.47, -0.02, -0.32], [-0.03, -1.47, 0.31], [-0.38, 0.23, -1.19]]}, {"site": "O4", "mean": -1.83, "tensor": [[-1.14, 0.01, -0.16], [0.04, -2.26, -0.43], [-0.2, -0.68, -2.1]]}], "infrared_active_frequencies_cm-1": [127, 175, 209, 232, 252, 265, 296, 361, 404, 412, 526, 550, 616, 629, 934, 962, 974, 1106], "permittivity_that_each_adds": [0.15, 0.25, 0.05, 0.37, 0.48, 0.2, 0.41, 0.19, 0.08, 0.08, 0.06, 0.11, 0.14, 0.14, 0.06, 0.21, 0.23, 0.15], "other_optical_frequencies_cm-1": [132, 149, 188, 204, 210, 267, 274, 339, 421, 431, 494, 565, 607, 630, 935, 956, 1027, 1098], "highest_polar_longitudinal_frequency_cm-1": 1187}, "structure": {"cell": {"a": 4.76, "b": 5.305, "c": 6.377, "alpha": 72.22, "beta": 86.86, "gamma": 68.28}, "sites": [["Cu", "1a", 0, 0, 0], ["Ni", "2i", 0.2996, 0.2464, 0.3017], ["P", "2i", 0.3586, 0.3577, 0.7738], ["O", "2i", 0.1446, 0.6621, 0.6686], ["O", "2i", 0.2411, 0.2211, -0.0044], ["O", "2i", 0.3247, 0.6424, 0.1737], ["O", "2i", 0.3956, 0.1668, 0.6256]], "relaxed_in": "r²SCAN+U (U = 2.4 eV on Ni)", "starting_structure": "a calculated one from the Open Quantum Materials Database"}, "ground_state": {"method": "r²SCAN+U", "program": "dft", "energy_above_hull_meV_per_atom": 13, "magnetic_order": "antiferromagnetic"}, "notes_on_the_results": {"notes": ["Of the 3.37 that the ions add to the mean permittivity, 0.48 comes from the vibration at 252 cm⁻¹ (kinetic energy 61% O, 18% Cu and 17% Ni), 0.41 from that at 296 cm⁻¹ (46% O, 28% Ni and 20% Cu) and 0.37 from that at 232 cm⁻¹ (52% Ni and 36% O). The lowest vibration that adds 0.1 or more is at 127 cm⁻¹ (73% Cu and 15% O), and adds 0.15. The polar vibrations' mean frequency, weighted by what each adds and taken over inverse squares, is 273 cm⁻¹.", "The lowest optical vibration's kinetic energy is 73% Cu and 15% O, and the highest one's 59% O and 41% P.", "The structure's symmetry forbids piezoelectricity.", "For comparison, the crystal was relaxed again and calculated wholly in PBEsol, with a U of 7 eV on Cu and 6.2 eV on Ni. Its volume there is 0.3% larger. Its gap on the k-mesh is then 1.96 eV. That gives a mean electronic permittivity of 3.74 and a static one of 7.30, with the lowest vibration at 115 cm⁻¹. That relaxation, and any run in PBEsol with phonons or Berry phases, count in this record's times, but not in its values.", "The remaining notes are on the crystal's structure and ground state.", "The crystal lies 13 meV per atom above another structure of this formula, one from the Materials Project in space group P2_1/c.", "The crystal has moments on Cu, which has no U, and in our tests on such compounds the gap in r²SCAN+U was typically a third of HSE06's."]}, "run_times": {"this_property": ["r²SCAN+U finite-difference Γ-point phonons with their ground state (26 atoms, 60 k-points, spin-polarised): 27 min on 16 vCPUs (Intel Xeon).", "r²SCAN+U single point with Berry-phase polarisation, 40 runs (26 atoms, 108 k-points, spin-polarised): 52 s to 3.6 min each on 16 vCPUs, summing to 88 min.", "HSE06 single point (26 atoms, 24 k-points, spin-polarised): 62 s on 16 vCPUs (Intel Xeon).", "HSE06 DFPT permittivity and Born charges with their ground state (26 atoms, 24 k-points, further k-points of its own for the field's response, spin-polarised): 9.9 min on 32 vCPUs (Intel Xeon).", "PBEsol+U single point, 3 runs (26 atoms, spin-polarised): from 12 s (40 k-points) to 51 s (160 k-points) on 16 vCPUs (Intel Xeon), summing to 77 s.", "PBEsol+U search for the lowest filling of the orbitals (26 atoms, 12 k-points, spin-polarised, light settings): 3.9 min on 4 vCPUs (Intel Xeon).", "PBEsol+U relaxation (26 atoms, 40 k-points, spin-polarised, 5 steps): 34 s on 16 vCPUs (Intel Xeon).", "PBEsol+U single point with band energies, 3 runs (26 atoms, 160 k-points, spin-polarised): from 23 s (bands at 15 k-points) to 53 s (bands at 158 k-points) on 16 vCPUs (Intel Xeon), summing to 2.1 min.", "PBEsol+U DFPT Γ-point phonons, permittivity and Born charges with their ground state (26 atoms, 60 k-points, 144-point k-mesh for the field's response in a reduced basis, spin-polarised): 1.9 h on 16 vCPUs (Intel Xeon).", "Together these used 67 vCPU-hours."]}}